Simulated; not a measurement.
{"formula": "RhIr2Zn8", "space_group": "Immm", "property": "electric field gradients and quadrupole couplings", "method": {"name": "r²SCAN", "program": "dft", "known_error": "These runs use's own PAW data, which differ from the ground state's."}, "notes": ["The gradients are for atoms at rest. Vzz is the tensor's principal value of largest size. A coupling is the size of eQVzz/h, for the isotope's tabulated quadrupole moment Q (Stone, IAEA, INDC(NDS)-0833, 2021). A site's number counts its element's sites in the structure's order.", "Spin–orbit coupling is left out, which can move the gradients at and beside Ir. In our tests it moved some heavy elements' by next to nothing, and Bi's in Bi₂Se₃ by over half."], "caution": "Some of these results are doubtful; see the notes after them.", "structure": {"cell": {"a": 4.125, "b": 6.834, "c": 11.02}, "sites": [["Rh", "2a", 0, 0, 0], ["Ir", "4i", 0, 0, 0.2865], ["Zn", "4h", 0, 0.1846, 0.5], ["Zn", "4j", 0.5, 0, 0.1421], ["Zn", "8l", 0, 0.2994, 0.1446]], "relaxed_in": "r²SCAN", "starting_structure": "a calculated one from the Alexandria database"}, "values": {"sites": {"Rh": {"Vzz_1e21_V_per_m2": 3.06, "asymmetry": 0.76}, "Ir": {"Vzz_1e21_V_per_m2": -20.4, "asymmetry": 0.99, "isotope": "191Ir", "quadrupole_coupling_size_MHz": 402, "highest_NQR_line_MHz": 231}, "Zn1": {"Vzz_1e21_V_per_m2": -5.33, "asymmetry": 0.61, "isotope": "67Zn", "quadrupole_coupling_size_MHz": 15.7, "highest_NQR_line_MHz": 4.44}, "Zn2": {"Vzz_1e21_V_per_m2": 8.74, "asymmetry": 0.57, "isotope": "67Zn", "quadrupole_coupling_size_MHz": 25.8, "highest_NQR_line_MHz": 7.32}, "Zn3": {"Vzz_1e21_V_per_m2": 4.38, "asymmetry": 0.86, "isotope": "67Zn", "quadrupole_coupling_size_MHz": 12.9, "highest_NQR_line_MHz": 3.49}}}, "ground_state": {"method": "r²SCAN", "program": "dft", "energy_above_hull_meV_per_atom": 49, "magnetic_order": "none"}, "notes_on_the_results": {"notes": ["By Löwdin's projections in the DFT code, Ir's d orbitals hold 8.69 electrons, and dxy + dx²−y² − (dxz + dyz)/2 − dz² is +0.06, with z along the axis of Vzz. These counts move charge from anions to cations, so they compare only between sites with like neighbours, and to about 0.03 electron. A positive imbalance makes Vzz more positive, but uneven p orbitals, which aren't counted, often outweigh it.", "The gradient at Ir is less sure than the known error says.", "At Rh, Zn1, Zn2 and Zn3, a coarser mesh of k-points may change the gradient by up to a quarter, or by 0.04 × 10²¹ V/m² where it is small.", "Where the asymmetry is near 1, Vzz's sign and axis say little."]}, "run_times": {"this_property": ["r²SCAN single point with electric field gradients (11 atoms, 1,296 k-points): 52 s on 4 vCPUs (Intel Xeon).", "r²SCAN single point with electric field gradients on a coarser k-mesh as a check (11 atoms, 576 k-points): 85 s on 4 vCPUs (Intel Xeon).", "r²SCAN single point (11 atoms, 576 k-points): 36 s on 4 vCPUs (AMD EPYC).", "Together these used 12 vCPU-minutes."]}}